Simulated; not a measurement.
{"formula": "GaMo4S8", "space_group": "F-43m", "property": "relaxed structure and ground state", "method": {"name": "SCAN", "program": "VASP 6.6.1", "in_general": "The crystal is relaxed with density functional theory in VASP, a plane-wave PAW code, using SCAN, a meta-GGA functional, with spin. DFT starts from a learned potential's guess (PET-MAD or PET-OMat) where that lies near the starting structure, and from the starting structure too where the guess goes far. A few collinear magnetic orders are tried wherever a moment survives, and the relaxation keeps the starting symmetry unless such an order lowers it. All this is at 0 K, for perfectly ordered crystals, without zero-point energy, spin–orbit coupling, a Hubbard U or long-range dispersion forces. VASP gives the energies, forces and stresses, and our own optimiser moves the atoms and the cell, with the stress corrected for the finite cutoff."}, "caution": "Some of these results are doubtful; see the notes after them.", "values": {"volume_Å3_per_atom": 17.97, "density_g_per_cm3": 5.05, "formation_energy_eV_per_atom": -0.897, "band_gap_eV": 0.35, "least_direct_gap_eV": 0.46, "magnetic_order": "ferromagnetic", "net_spin_moment_μB_per_formula_unit": 1.0, "largest_atomic_spin_moment_μB": 0.17}, "structure": {"cell": {"a": 9.776}, "sites": [["Ga", "4a", 0, 0, 0], ["Mo", "16e", 0.3987, 0.3987, 0.3987], ["S", "16e", 0.135, 0.135, 0.135], ["S", "16e", 0.6333, 0.6333, 0.6333]], "relaxed_in": "SCAN", "starting_structure": "a measured one from the Crystallography Open Database", "before_relaxation": {"space_group": "F-43m", "cell": {"a": 9.74}, "sites": [["Ga", "4a", 0, 0, 0], ["Mo", "16e", 0.3974, 0.3974, 0.3974], ["S", "16e", 0.135, 0.135, 0.135], ["S", "16e", 0.6343, 0.6343, 0.6343]]}}, "measured": ["Measured at an unlisted temperature: a = 9.740 Å (Journal of Solid State Chemistry, 1984; COD 1008242). The relaxed volume is 1.1% larger. In the measured cell, the relaxed fractional coordinates put every atom within 0.03 Å of its measured place."], "notes_on_the_results": {"notes": ["Relaxed GaMo₄S₈: space group F-43m, 13 atoms in the primitive cell, 17.97 Å³ per atom, 5.05 g/cm³", "Neighbours: Ga has 4 S at 2.29 Å [GaS₄ tetrahedron]. Mo has 6 S (3 at 2.34 and 3 at 2.62 Å) and 3 Mo at 2.80 Å [MoS₆ octahedron, uneven bonds, angles 75 to 104°]. S1 has 1 Ga at 2.29 Å and 3 Mo at 2.62 Å. S2 has 3 Mo at 2.34 Å.", "Formation energy: −0.897 eV per atom, from α-Ga (space group Cmce), bcc Mo (space group Im-3m) and orthorhombic S₈ (space group Fddd).", "Magnetism: undecided, since the lowest states are too close to rank with confidence. One has opposed spins and no net moment, and the results here are for another, which is ferromagnetic, with a net moment of 1.00 μB per formula unit (μ₀M = 0.050 T). The moments within atomic spheres, whose radii are about 0.4 of each atom's shortest bond and so grow with it, are Mo 0.17 μB.", "This is the lowest state found from 19 collinear starts. On one structure close to the final one, rougher runs with fewer k-points give the states these energies in meV per Mo, by the share of Mo–Mo pairs that are opposed: parallel, 0; all at 4.13 Å, +0.7. With each relaxed and with the full k-points, the best other state lies 0.8 meV per Mo higher. In the rougher runs, an opposed order at +0.7 meV per Mo has a gap in SCAN that is 0.10 eV wider than parallel spins'.", "The starting symmetry leaves electrons in a partly filled degenerate level, so strains that split it were tried too, and led to this state.", "Parallel spins gain 26 meV per Mo on leaving the crystal's symmetry, under which the electrons share a degenerate level's orbitals equally. That comes from filling some of those orbitals rather than others, together with the distortion, and mostly from the filling if the atoms hardly move.", "That distortion strains the crystal by up to 1.2% and shifts atoms by up to 0.05 Å, which is averaged out in the structure above. Before that averaging, 3/4 of Mo has 6 S at 2.33 to 2.62 Å and 1/4 has 6 S (3 at 2.35 and 3 at 2.64 Å).", "Band gap (SCAN): 0.35 eV, indirect, from X to Γ. Both edges belong to the minority spin. The least direct gap within one spin is 0.46 eV, at a point near k = (0.81, 0.5, 0.19). Here k is in the reciprocal axes of the conventional cell."]}, "run_times": {"this_calculation": ["VASP, SCAN single point, 16 runs (13 atoms, light settings): from 6.2 min (5×5×5 k-mesh) to 2.0 h (4×4×4 k-mesh, spin-polarised) on 4 vCPUs, summing to 10 h.", "VASP, SCAN single point, 11 runs (spin-polarised): from 5.3 min (13 atoms, 5×5×5 k-mesh, light settings) to 93 min (26 atoms, 25 k-points, light settings) on 16 vCPUs, summing to 5.0 h.", "The learned potential PET-OMat, finite-difference Hessian to precondition DFT's relaxation, 2 runs (13 atoms): 9 to 10 s each on 4 vCPUs (AMD EPYC).", "VASP, SCAN relaxation, 2 runs (13 atoms, spin-polarised): 40 min (5×5×5 k-mesh, 4 steps) and 78 min (50 k-points, 6 steps) on 16 vCPUs.", "VASP, SCAN single point with band energies (13 atoms, 108 k-points, bands at 81 k-points, spin-polarised): 25 min on 16 vCPUs (AMD EPYC).", "Together these used 159 vCPU-hours."]}}